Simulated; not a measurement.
{"formula": "CdSnGe2Cl8", "space_group": "P-1", "property": "band gap", "method": {"name": "HSE06, without phonons or spin–orbit coupling, but for the values that name the coupling", "program": "dft", "known_error": "In our tests on 31 oxides and halides of Zn, Cd, Ga, In, Ge, Sn or Sb, HSE06's gap was nearly always narrower than the measured one, by 0.55 eV on average."}, "notes": ["HSE06's band edges were sought on its k-mesh, at points where the ground state's bands lie at or near their edges, and where its own levels pointed to a narrower gap. So a place that symmetry doesn't fix is usually taken from those bands, and is only rough.", "The change that spin–orbit coupling makes to the gap is from HSE06 made self-consistent with it.", "Coordinates of k are in the reciprocal axes of the conventional cell."], "values": {"band_gap_eV": 3.34, "gap_type": "indirect", "valence_top_at": "zone-boundary point k = (0, 0, 0.5)", "conduction_bottom_at": "near k = (0.28, −0.23, 0.4)", "least_direct_gap_eV": 3.59, "least_direct_gap_at": "near k = (0.24, −0.17, 0.41)", "band_gap_with_spin_orbit_eV": 3.33, "least_direct_gap_with_spin_orbit_eV": 3.57}, "structure": {"cell": {"a": 5.949, "b": 6.623, "c": 8.272, "alpha": 89.14, "beta": 90.09, "gamma": 88.39}, "sites": [["Cd", "1a", 0, 0, 0], ["Sn", "1b", 0, 0, 0.5], ["Ge", "2i", 0.4833, 0.4566, 0.7594], ["Cl", "2i", 0.2121, 0.8186, 0.7721], ["Cl", "2i", 0.2444, 0.3327, 0.9633], ["Cl", "2i", 0.2815, 0.8765, 0.2371], ["Cl", "2i", 0.2597, 0.3486, 0.5403]], "relaxed_in": "r²SCAN+rVV10", "starting_structure": "a calculated one from the Alexandria database"}, "ground_state": {"method": "r²SCAN+rVV10", "program": "dft", "energy_above_hull_meV_per_atom": 57, "band_gap_eV": 2.78, "band_gap_with_spin_orbit_eV": 2.76, "magnetic_order": "none"}, "run_times": {"this_property": ["HSE06 single point with band energies, 2 runs (12 atoms): 14 s (36 k-points, bands at 8 k-points) and 29 s (12 k-points, bands at 3 k-points) on 16 vCPUs.", "HSE06+SOC single point with band energies (12 atoms, 12 k-points, bands at 3 k-points): 1.8 min on 16 vCPUs (Intel Xeon).", "Together these used 40 vCPU-minutes."]}}